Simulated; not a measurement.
{"formula": "La3SnSb2", "space_group": "Immm", "property": "Mössbauer parameters", "of": {"nucleus": "119Sn"}, "method": {"name": "r²SCAN+rVV10", "program": "dft", "known_error": "In our tests its isomer shifts missed 27 measured ones by 0.12 mm/s on average, and its splittings were typically a quarter off, and too large for tin(II)."}, "notes": ["The parameters are for atoms at rest. Velocities are for the γ ray of 23.87 keV. The splitting has the sign of eQVzz, for the excited level's tabulated quadrupole moment Q of −132 mb (Stone, IAEA, INDC(NDS)-0833, 2021).", "The isomer shift is against CaSnO₃ or SnO₂, from the density at the nucleus by a straight line that is fitted to the measured shifts of 27 sites. How well it ranks similar crystals hasn't been tested.", "Spin–orbit coupling is left out, which can move the gradients at and beside Sn and Sb. In our tests it moved some heavy elements' by next to nothing, and Bi's in Bi₂Se₃ by over half.", "Where the asymmetry is near 1, the signs and Vzz's axis say little."], "values": {"sites": {"Sn": {"isomer_shift_mm_per_s": 2.15, "quadrupole_splitting_mm_per_s": -0.89, "Vzz_1e21_V_per_m2": 9.78, "asymmetry": 0.81, "Vzz_axis": "along a"}}}, "structure": {"cell": {"a": 4.547, "b": 6.526, "c": 14.104}, "sites": [["La", "2a", 0, 0, 0], ["La", "4i", 0, 0, 0.3292], ["Sn", "2d", 0.5, 0, 0.5], ["Sb", "4j", 0.5, 0, 0.166]], "relaxed_in": "r²SCAN+rVV10", "starting_structure": "a calculated one from the Alexandria database"}, "ground_state": {"method": "r²SCAN+rVV10", "program": "dft", "energy_above_hull_meV_per_atom": 95, "magnetic_order": "none"}, "notes_on_the_results": {"notes": ["By Löwdin's projections, Sn's valence shell holds 1.47 s and 3.05 p electrons, of which the p orbital along the axis of Vzz holds 0.96 electrons, and the two across it 1.04 each on average. These counts move charge from anions to cations, so they compare only between sites with like neighbours, and to about 0.03 electron. In our tests an imbalance of under 0.2 electron followed the gradient poorly. In a few test crystals an s electron was worth about +3.6 mm/s of shift, and a p electron −0.4."]}, "run_times": {"this_property": ["r²SCAN+rVV10 single point with electric field gradients, 2 runs (6 atoms): 18 s (960 k-points) and 27 s (1,944 k-points) on 16 vCPUs (Intel Xeon).", "r²SCAN+rVV10 single point (6 atoms, 480 k-points): 35 s on 4 vCPUs (Intel Xeon).", "Together these used 14 vCPU-minutes."]}}